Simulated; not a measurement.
{"material": "amorphous Dy₀.₈Si₀.₂O₁.₆ on InP", "family": "amorphous insulators on silicon, germanium and other cubic channels", "design": {"channel": "InP", "host": "Dy", "guest": "Si", "share": 0.2, "nitrogen": 0}, "what": "one periodic stack of amorphous Dy₀.₈Si₀.₂O₁.₆ and InP(001), with two interfaces", "formula": "Dy44In48O100P40Si11", "method": "A stack is periodic, with two abrupt interfaces on InP(001), and has no native oxide, interlayer, hydrogen or fixed charge. Both of the channel's faces end in In. The insulator has just enough extra anions to take the electrons of the faces' cut bonds. The insulator was melted and quenched between the faces by the learned potential PET-MAD, with every mass set to 25 u, under restraints that keep the channel whole, its back bonds free of anions, the anions apart and the film unpolarised. Then r²SCAN relaxed it for up to about eight steps at one k-point, with the channel's inner planes held, and lined up the two sides by the potentials at their atoms. The insulator's edges are medians over 6 cells of the glass alone, which PET-MAD quenched and r²SCAN relaxed. They are from PBE0 with 1/ε∞ of exact exchange, in one snapshot of PET-MAD's zero-point and 300 K vibrations. The channel's edges are HSE06's at r²SCAN's lattice, with the valence edge raised as spin–orbit coupling raises r²SCAN's. The code is our DFT code, but for the channel's lattice and spin–orbit shift and the glass's ε∞, which are VASP's.", "check_against_measurements": {"summary": "This method failed its check, against internal photoemission from one group on 12 channels and photoemission from seven groups on silicon. Between channels, a change in the insulator's conduction edge over the channel's valence edge was 0.68 eV off (root mean square), where 0.5 was allowed and predicting no change gives 0.70. A change of insulator was 0.69 eV off for electrons, against 0.64, and 0.87 for holes, against 0.92. Without silica, both were about twice as far off as predicting no change. Against internal photoemission, the conduction edges of insulators other than silica lay 0.5 eV too low on silicon, on average, and 0.5 eV too high on germanium. Barriers for holes were 0.7 eV too high on average, and Al₂O₃'s and HfO₂'s on silicon 0.9 to 2.3 eV too high. Nine of the alloy channels weren't compared, SiGe among them. The channel's gap, which the barrier for electrons subtracts, is unchecked, as are the density, the permittivity and the bonds.", "properties": {}}, "known_limit": "Where our DFT code holds a lanthanide's 4f shell in the core, it uses pslibrary's PAW files with an added f projector. That projector was set by agreement with VASP, so a repeat in VASP isn't wholly independent.", "caveats": ["The potential feels no long-range field, and it sets where the ions near the interface end up, and so the interface's dipole. Melting eight pairs again in r²SCAN moved their mean barriers by up to 0.7 eV, and the standard errors leave that out.", "A stack has a gap if r²SCAN gives it over 0.3 eV at its one k-point. The others are averaged in, and the mean is unsound if they are the majority.", "The learned potential treated Dy as Y. DFT has Dy with its 4f shell in the core, so the edges leave out any 4f levels.", "By our own rule, a cell is partly crystallised if its cations' strongest Bragg peak is over half a perfect crystal's. Glassy ones have 0.15 to 0.4 of it, and some lie between.", "The hybrid's gaps of these glasses can miss those of real films by about 2 eV either way. Silica's is 9.9 eV against a measured 8.9 (Afanas'ev and Stesmans, 2000)."], "this_stack": {"electron_barrier_ev": 2.167, "hole_barrier_ev": 2.626, "r2scan_gap_at_one_k_point_ev": 1.639}, "mean_of_all_stacks": {"electron_barrier_ev": 2.626, "hole_barrier_ev": 2.166, "percent_with_a_gap": 100.0}, "partly_crystallised": false, "strongest_bragg_peak_of_the_cations": 0.268, "mean_atom_of_the_channel_faces": {"bonds_to_insulator_anions": 2.438, "bonds_to_insulator_cations": 0.0, "bonds_along_the_face": 0.0, "share_with_under_four_bonds": 0.0}, "largest_force_left_ev_angstrom": 0.065, "quench_ps": 13.8, "structure_from_learned_potential": {"lattice_angstrom": [[11.81, 0.0, 0.0], [0.0, 11.81, 0.0], [0.0, 0.0, 32.828]], "sites_fractional": [["In", 0.9955, 0.0233, 0.4588], ["In", 0.2462, 0.2177, 0.452], ["In", 0.0126, 0.4616, 0.4629], ["In", 0.2643, 0.7912, 0.4574], ["In", 0.5196, 0.0045, 0.4426], ["In", 0.74, 0.2691, 0.4465], ["In", 0.5376, 0.5151, 0.4569], ["In", 0.7681, 0.7366, 0.4468], ["P", 0.1382, 0.3663, 0.4089], ["P", 0.3784, 0.1167, 0.4023], ["P", 0.1197, 0.8869, 0.4095], ["P", 0.3779, 0.634, 0.4152], ["P", 0.6161, 0.3877, 0.4], ["P", 0.8713, 0.1318, 0.4071], ["P", 0.6365, 0.8636, 0.4043], ["P", 0.8999, 0.6105, 0.4067], ["In", 0.0021, 0.2533, 0.3614], ["In", 0.2461, 0.9956, 0.3592], ["In", 0.0037, 0.7514, 0.3619], ["In", 0.2549, 0.5055, 0.3639], ["In", 0.4986, 0.2511, 0.3586], ["In", 0.7546, 0.0017, 0.3603], ["In", 0.4963, 0.7463, 0.3613], ["In", 0.7585, 0.5071, 0.3601], ["P", 0.125, 0.125, 0.3148], ["P", 0.375, 0.375, 0.3148], ["P", 0.125, 0.625, 0.3148], ["P", 0.375, 0.875, 0.3148], ["P", 0.625, 0.125, 0.3148], ["P", 0.875, 0.375, 0.3148], ["P", 0.625, 0.625, 0.3148], ["P", 0.875, 0.875, 0.3148], ["In", 0.0, 0.0, 0.2698], ["In", 0.25, 0.25, 0.2698], ["In", 0.0, 0.5, 0.2698], ["In", 0.25, 0.75, 0.2698], ["In", 0.5, 0.0, 0.2698], ["In", 0.75, 0.25, 0.2698], ["In", 0.5, 0.5, 0.2698], ["In", 0.75, 0.75, 0.2698], ["P", 0.125, 0.375, 0.2248], ["P", 0.375, 0.125, 0.2248], ["P", 0.125, 0.875, 0.2248], ["P", 0.375, 0.625, 0.2248], ["P", 0.625, 0.375, 0.2248], ["P", 0.875, 0.125, 0.2248], ["P", 0.625, 0.875, 0.2248], ["P", 0.875, 0.625, 0.2248], ["In", 0.0, 0.25, 0.1799], ["In", 0.25, 0.0, 0.1799], ["In", 0.0, 0.75, 0.1799], ["In", 0.25, 0.5, 0.1799], ["In", 0.5, 0.25, 0.1799], ["In", 0.75, 0.0, 0.1799], ["In", 0.5, 0.75, 0.1799], ["In", 0.75, 0.5, 0.1799], ["P", 0.125, 0.125, 0.1349], ["P", 0.375, 0.375, 0.1349], ["P", 0.125, 0.625, 0.1349], ["P", 0.375, 0.875, 0.1349], ["P", 0.625, 0.125, 0.1349], ["P", 0.875, 0.375, 0.1349], ["P", 0.625, 0.625, 0.1349], ["P", 0.875, 0.875, 0.1349], ["In", 0.0026, 0.0023, 0.0895], ["In", 0.2533, 0.2519, 0.0879], ["In", 0.9987, 0.4993, 0.0897], ["In", 0.2458, 0.7575, 0.0888], ["In", 0.4949, 0.0081, 0.0875], ["In", 0.7538, 0.2487, 0.0896], ["In", 0.4923, 0.5063, 0.091], ["In", 0.7418, 0.7581, 0.0912], ["P", 0.1243, 0.3768, 0.0436], ["P", 0.3913, 0.1482, 0.0386], ["P", 0.1356, 0.893, 0.0405], ["P", 0.3644, 0.6273, 0.0426], ["P", 0.6373, 0.3963, 0.0512], ["P", 0.8948, 0.1409, 0.0438], ["P", 0.624, 0.8841, 0.0429], ["P", 0.8744, 0.6369, 0.0509], ["In", 0.0134, 0.2696, 0.9888], ["In", 0.2345, 0.0572, 0.9971], ["In", 0.9971, 0.759, 0.0064], ["In", 0.219, 0.5202, 0.9977], ["In", 0.5184, 0.3128, 0.9971], ["In", 0.784, 0.9974, 0.0061], ["In", 0.506, 0.7389, 0.0026], ["In", 0.7569, 0.5205, 0.002], ["O", 0.7035, 0.9567, 0.9049], ["Si", 0.4304, 0.9356, 0.9314], ["O", 0.6731, 0.0269, 0.6652], ["Dy", 0.3786, 0.4239, 0.8141], ["O", 0.9942, 0.3297, 0.9262], ["O", 0.4864, 0.3814, 0.6974], ["Dy", 0.0492, 0.5156, 0.5631], ["Si", 0.3501, 0.4286, 0.9272], ["Dy", 0.0774, 0.2213, 0.6761], ["Dy", 0.8282, 0.7303, 0.7563], ["Dy", 0.296, 0.2338, 0.6133], ["O", 0.4274, 0.3309, 0.5749], ["O", 0.7412, 0.3432, 0.7899], ["O", 0.923, 0.1009, 0.5145], ["O", 0.3167, 0.5714, 0.8509], ["Dy", 0.5477, 0.3482, 0.6281], ["O", 0.8217, 0.8637, 0.5541], ["O", 0.7631, 0.433, 0.8797], ["O", 0.3623, 0.2557, 0.4967], ["Dy", 0.845, 0.3599, 0.619], ["O", 0.9704, 0.5099, 0.6318], ["O", 0.7969, 0.3846, 0.7031], ["O", 0.206, 0.329, 0.82], ["O", 0.2515, 0.8201, 0.8661], ["Dy", 0.1358, 0.3264, 0.8837], ["O", 0.0503, 0.1384, 0.735], ["Dy", 0.1853, 0.7221, 0.7319], ["O", 0.5704, 0.0329, 0.8189], ["Si", 0.4737, 0.867, 0.531], ["Dy", 0.0087, 0.7434, 0.6451], ["O", 0.2288, 0.914, 0.6019], ["O", 0.0583, 0.3909, 0.7057], ["Dy", 0.9641, 0.9738, 0.7058], ["O", 0.1529, 0.0903, 0.4826], ["O", 0.8247, 0.7941, 0.8695], ["O", 0.6914, 0.6056, 0.7417], ["Si", 0.7008, 0.8059, 0.5641], ["O", 0.4733, 0.7687, 0.823], ["O", 0.9872, 0.2422, 0.6183], ["O", 0.8641, 0.3761, 0.4712], ["O", 0.615, 0.8655, 0.5273], ["O", 0.9862, 0.3051, 0.7947], ["Dy", 0.1516, 0.6414, 0.8464], ["O", 0.9496, 0.5925, 0.5092], ["O", 0.2182, 0.4761, 0.932], ["Dy", 0.4242, 0.1654, 0.8681], ["O", 0.1077, 0.377, 0.5121], ["Dy", 0.9126, 0.0676, 0.852], ["Si", 0.7287, 0.1481, 0.679], ["O", 0.8141, 0.599, 0.9392], ["O", 0.8738, 0.4001, 0.981], ["Dy", 0.5482, 0.5714, 0.5627], ["O", 0.7278, 0.1185, 0.9603], ["O", 0.4654, 0.9431, 0.7468], ["Dy", 0.8772, 0.4384, 0.8253], ["O", 0.6329, 0.6449, 0.9755], ["O", 0.2038, 0.861, 0.7825], ["Dy", 0.2941, 0.4124, 0.533], ["O", 0.3717, 0.7516, 0.7249], ["O", 0.7972, 0.0976, 0.7957], ["Si", 0.2285, 0.9511, 0.65], ["Si", 0.4358, 0.8675, 0.7073], ["Dy", 0.0269, 0.233, 0.5486], ["O", 0.6342, 0.3792, 0.9533], ["O", 0.6478, 0.1186, 0.5595], ["O", 0.17, 0.8361, 0.514], ["O", 0.4137, 0.8907, 0.4855], ["O", 0.6768, 0.6086, 0.4798], ["O", 0.6796, 0.1733, 0.7253], ["Dy", 0.1642, 0.4925, 0.6539], ["Si", 0.3509, 0.3952, 0.7066], ["O", 0.4625, 0.1754, 0.6307], ["O", 0.0463, 0.711, 0.5803], ["Dy", 0.6392, 0.4264, 0.7411], ["O", 0.2149, 0.5801, 0.538], ["O", 0.3102, 0.0041, 0.9377], ["Dy", 0.9812, 0.5284, 0.9308], ["O", 0.6039, 0.7119, 0.8922], ["Si", 0.6412, 0.0621, 0.9273], ["Dy", 0.4099, 0.7044, 0.8834], ["Dy", 0.5351, 0.2434, 0.5242], ["O", 0.0361, 0.9988, 0.8041], ["O", 0.1704, 0.6031, 0.7815], ["Dy", 0.9129, 0.5245, 0.7015], ["Dy", 0.2412, 0.7313, 0.5703], ["Dy", 0.4117, 0.6512, 0.6615], ["O", 0.121, 0.1437, 0.9628], ["O", 0.7053, 0.671, 0.5628], ["O", 0.0794, 0.6284, 0.6924], ["Dy", 0.2446, 0.0104, 0.5365], ["O", 0.5321, 0.0086, 0.9531], ["O", 0.2533, 0.6588, 0.6316], ["Dy", 0.6315, 0.8612, 0.8501], ["O", 0.4945, 0.2821, 0.8281], ["Dy", 0.7576, 0.0238, 0.5172], ["Dy", 0.6593, 0.0005, 0.759], ["Dy", 0.8606, 0.2363, 0.7496], ["Dy", 0.3687, 0.9159, 0.8125], ["O", 0.8507, 0.6986, 0.6867], ["Dy", 0.1772, 0.9883, 0.8877], ["O", 0.0404, 0.4838, 0.8618], ["O", 0.9997, 0.9257, 0.8878], ["O", 0.4445, 0.523, 0.9144], ["O", 0.6813, 0.813, 0.7877], ["O", 0.8139, 0.2003, 0.8731], ["O", 0.3373, 0.3202, 0.8957], ["Dy", 0.7384, 0.8439, 0.6656], ["O", 0.4325, 0.9786, 0.5567], ["O", 0.011, 0.8258, 0.7497], ["O", 0.8761, 0.8734, 0.4747], ["O", 0.0191, 0.6981, 0.8969], ["O", 0.315, 0.5288, 0.6974], ["O", 0.374, 0.3876, 0.9742], ["O", 0.1389, 0.8749, 0.6776], ["O", 0.9084, 0.3858, 0.5582], ["Dy", 0.7794, 0.473, 0.5197], ["O", 0.1923, 0.1571, 0.5661], ["O", 0.7979, 0.9076, 0.7267], ["O", 0.8639, 0.8566, 0.9783], ["O", 0.6453, 0.856, 0.6056], ["Dy", 0.9729, 0.775, 0.5231], ["O", 0.6282, 0.1119, 0.4754], ["O", 0.017, 0.785, 0.8258], ["Si", 0.9602, 0.8, 0.8729], ["O", 0.7021, 0.2415, 0.6439], ["O", 0.3595, 0.9192, 0.6698], ["O", 0.2026, 0.086, 0.6553], ["O", 0.4554, 0.9329, 0.8827], ["O", 0.8672, 0.1385, 0.6882], ["O", 0.5922, 0.1608, 0.8976], ["O", 0.4554, 0.4977, 0.512], ["Si", 0.0693, 0.8732, 0.7911], ["Dy", 0.5609, 0.0393, 0.6087], ["O", 0.6488, 0.3539, 0.4946], ["Dy", 0.5401, 0.6902, 0.7661], ["O", 0.2688, 0.3272, 0.6731], ["O", 0.0799, 0.1492, 0.8634], ["O", 0.4961, 0.5382, 0.6239], ["O", 0.6738, 0.4257, 0.5814], ["O", 0.2842, 0.0692, 0.837], ["Dy", 0.7925, 0.2984, 0.9287], ["Dy", 0.7497, 0.7703, 0.9352], ["O", 0.3029, 0.3686, 0.7517], ["O", 0.9106, 0.8971, 0.6502], ["O", 0.0773, 0.6186, 0.9794], ["O", 0.9229, 0.5502, 0.7716], ["Dy", 0.6709, 0.208, 0.8311], ["O", 0.5475, 0.8025, 0.689], ["O", 0.5031, 0.5163, 0.7783], ["Dy", 0.1147, 0.4332, 0.7686], ["Dy", 0.6359, 0.531, 0.9142], ["Dy", 0.1359, 0.1658, 0.7981], ["O", 0.1902, 0.4006, 0.595], ["O", 0.4345, 0.7491, 0.5523], ["O", 0.4245, 0.8072, 0.9492]]}, "structure_after_r2scan": {"lattice_angstrom": [[11.81, 0.0, 0.0], [0.0, 11.81, 0.0], [0.0, 0.0, 32.828]], "sites_fractional": [["In", 0.9921, 0.0072, 0.458], ["In", 0.247, 0.2024, 0.4551], ["In", 0.9978, 0.4428, 0.4636], ["In", 0.2568, 0.7786, 0.456], ["In", 0.5181, 0.9933, 0.4427], ["In", 0.7295, 0.249, 0.4466], ["In", 0.5328, 0.4948, 0.4557], ["In", 0.7605, 0.722, 0.4454], ["P", 0.1382, 0.358, 0.4116], ["P", 0.3792, 0.1118, 0.4033], ["P", 0.1173, 0.8784, 0.4082], ["P", 0.3749, 0.6251, 0.4149], ["P", 0.6179, 0.3769, 0.3985], ["P", 0.8729, 0.124, 0.4069], ["P", 0.6342, 0.8549, 0.4031], ["P", 0.8992, 0.6017, 0.4064], ["In", 0.0009, 0.2496, 0.3623], ["In", 0.244, 0.9929, 0.3599], ["In", 0.9996, 0.746, 0.3616], ["In", 0.2513, 0.5007, 0.3647], ["In", 0.4953, 0.2468, 0.3582], ["In", 0.7526, 0.9982, 0.3608], ["In", 0.491, 0.7409, 0.3613], ["In", 0.7555, 0.5029, 0.3601], ["P", 0.125, 0.125, 0.3148], ["P", 0.375, 0.375, 0.3148], ["P", 0.125, 0.625, 0.3148], ["P", 0.375, 0.875, 0.3148], ["P", 0.625, 0.125, 0.3148], ["P", 0.875, 0.375, 0.3148], ["P", 0.625, 0.625, 0.3148], ["P", 0.875, 0.875, 0.3148], ["In", 0.0, 0.0, 0.2698], ["In", 0.25, 0.25, 0.2698], ["In", 0.0, 0.5, 0.2698], ["In", 0.25, 0.75, 0.2698], ["In", 0.5, 0.0, 0.2698], ["In", 0.75, 0.25, 0.2698], ["In", 0.5, 0.5, 0.2698], ["In", 0.75, 0.75, 0.2698], ["P", 0.125, 0.375, 0.2248], ["P", 0.375, 0.125, 0.2248], ["P", 0.125, 0.875, 0.2248], ["P", 0.375, 0.625, 0.2248], ["P", 0.625, 0.375, 0.2248], ["P", 0.875, 0.125, 0.2248], ["P", 0.625, 0.875, 0.2248], ["P", 0.875, 0.625, 0.2248], ["In", 0.0, 0.25, 0.1799], ["In", 0.25, 0.0, 0.1799], ["In", 0.0, 0.75, 0.1799], ["In", 0.25, 0.5, 0.1799], ["In", 0.5, 0.25, 0.1799], ["In", 0.75, 0.0, 0.1799], ["In", 0.5, 0.75, 0.1799], ["In", 0.75, 0.5, 0.1799], ["P", 0.125, 0.125, 0.1349], ["P", 0.375, 0.375, 0.1349], ["P", 0.125, 0.625, 0.1349], ["P", 0.375, 0.875, 0.1349], ["P", 0.625, 0.125, 0.1349], ["P", 0.875, 0.375, 0.1349], ["P", 0.625, 0.625, 0.1349], ["P", 0.875, 0.875, 0.1349], ["In", 0.0019, 0.0017, 0.0882], ["In", 0.2526, 0.2516, 0.0872], ["In", 0.9991, 0.4992, 0.0904], ["In", 0.2439, 0.7583, 0.0881], ["In", 0.4949, 0.0068, 0.0871], ["In", 0.75, 0.2512, 0.0892], ["In", 0.4905, 0.5067, 0.0905], ["In", 0.7395, 0.7596, 0.091], ["P", 0.1166, 0.3727, 0.0434], ["P", 0.3883, 0.1443, 0.0369], ["P", 0.1313, 0.8902, 0.0374], ["P", 0.3529, 0.6195, 0.0421], ["P", 0.6317, 0.3952, 0.049], ["P", 0.8862, 0.1372, 0.0421], ["P", 0.6176, 0.8779, 0.0409], ["P", 0.8764, 0.6389, 0.0521], ["In", 0.0032, 0.2653, 0.9889], ["In", 0.2304, 0.0545, 0.9943], ["In", 0.9926, 0.7519, 0.0023], ["In", 0.2061, 0.5134, 0.9951], ["In", 0.5077, 0.3063, 0.9965], ["In", 0.7777, 0.9902, 0.0046], ["In", 0.4934, 0.7305, 0.0021], ["In", 0.7592, 0.5231, 0.0044], ["O", 0.6926, 0.9422, 0.901], ["Si", 0.4171, 0.9172, 0.9284], ["O", 0.6567, 0.0024, 0.6629], ["Dy", 0.366, 0.4031, 0.8121], ["O", 0.9782, 0.3112, 0.9252], ["O", 0.4764, 0.3529, 0.6984], ["Dy", 0.0306, 0.4942, 0.5643], ["Si", 0.3409, 0.4187, 0.9269], ["Dy", 0.0865, 0.2011, 0.6785], ["Dy", 0.8191, 0.7149, 0.7548], ["Dy", 0.2812, 0.2236, 0.6089], ["O", 0.4025, 0.3567, 0.5796], ["O", 0.7273, 0.3153, 0.7885], ["O", 0.9198, 0.0765, 0.5152], ["O", 0.3076, 0.5496, 0.8488], ["Dy", 0.5345, 0.3339, 0.6299], ["O", 0.8066, 0.8217, 0.5505], ["O", 0.7758, 0.4354, 0.887], ["O", 0.3531, 0.2273, 0.5057], ["Dy", 0.8471, 0.3285, 0.6261], ["O", 0.963, 0.4877, 0.6339], ["O", 0.7909, 0.36, 0.7005], ["O", 0.1973, 0.3057, 0.821], ["O", 0.2362, 0.7905, 0.8667], ["Dy", 0.1273, 0.3049, 0.8858], ["O", 0.0401, 0.1126, 0.7332], ["Dy", 0.1763, 0.7019, 0.7333], ["O", 0.5555, 0.002, 0.8147], ["Si", 0.4607, 0.8406, 0.5286], ["Dy", 0.9987, 0.7205, 0.6448], ["O", 0.2166, 0.8933, 0.5998], ["O", 0.0526, 0.3694, 0.7072], ["Dy", 0.9543, 0.9523, 0.7024], ["O", 0.1518, 0.0705, 0.4809], ["O", 0.8088, 0.7756, 0.8678], ["O", 0.6898, 0.5813, 0.7422], ["Si", 0.6831, 0.7701, 0.561], ["O", 0.4647, 0.7479, 0.8202], ["O", 0.9877, 0.2199, 0.6224], ["O", 0.8517, 0.3556, 0.4739], ["O", 0.6012, 0.8346, 0.5245], ["O", 0.9753, 0.2624, 0.7964], ["Dy", 0.1406, 0.6195, 0.8466], ["O", 0.933, 0.5702, 0.5101], ["O", 0.2086, 0.4657, 0.9295], ["Dy", 0.4038, 0.1524, 0.87], ["O", 0.0879, 0.3545, 0.5135], ["Dy", 0.9037, 0.06, 0.8504], ["Si", 0.7129, 0.1225, 0.6777], ["O", 0.8049, 0.6001, 0.9432], ["O", 0.8593, 0.3939, 0.9785], ["Dy", 0.5144, 0.5396, 0.5638], ["O", 0.7172, 0.1027, 0.956], ["O", 0.4508, 0.9304, 0.7436], ["Dy", 0.8649, 0.3918, 0.8295], ["O", 0.6211, 0.6365, 0.9757], ["O", 0.1944, 0.8444, 0.7826], ["Dy", 0.2736, 0.3979, 0.5312], ["O", 0.3631, 0.7313, 0.725], ["O", 0.7836, 0.0701, 0.7938], ["Si", 0.2203, 0.9294, 0.6477], ["Si", 0.4259, 0.8463, 0.7062], ["Dy", 0.0117, 0.2135, 0.5498], ["O", 0.615, 0.3546, 0.9485], ["O", 0.6448, 0.0936, 0.5563], ["O", 0.1597, 0.8193, 0.5126], ["O", 0.4047, 0.8735, 0.4834], ["O", 0.6744, 0.5892, 0.476], ["O", 0.6655, 0.1483, 0.724], ["Dy", 0.1534, 0.4719, 0.654], ["Si", 0.3417, 0.3753, 0.7065], ["O", 0.4569, 0.1657, 0.6123], ["O", 0.0323, 0.6896, 0.5799], ["Dy", 0.6325, 0.4039, 0.7405], ["O", 0.1927, 0.5622, 0.535], ["O", 0.2982, 0.9899, 0.9338], ["Dy", 0.9578, 0.5107, 0.9268], ["O", 0.5926, 0.696, 0.8914], ["Si", 0.6286, 0.045, 0.9241], ["Dy", 0.3989, 0.6853, 0.8809], ["Dy", 0.5302, 0.2475, 0.534], ["O", 0.0254, 0.9801, 0.8045], ["O", 0.158, 0.5828, 0.7814], ["Dy", 0.9056, 0.5027, 0.704], ["Dy", 0.2249, 0.7126, 0.568], ["Dy", 0.3985, 0.6362, 0.6604], ["O", 0.1234, 0.1534, 0.9622], ["O", 0.6766, 0.6342, 0.5604], ["O", 0.0718, 0.609, 0.6928], ["Dy", 0.2384, 0.9939, 0.5352], ["O", 0.5192, 0.9923, 0.9494], ["O", 0.2437, 0.6304, 0.6279], ["Dy", 0.6238, 0.837, 0.8479], ["O", 0.4771, 0.2568, 0.8263], ["Dy", 0.7553, 0.996, 0.5148], ["Dy", 0.6477, 0.9736, 0.7556], ["Dy", 0.85, 0.2086, 0.7481], ["Dy", 0.3714, 0.9043, 0.8088], ["O", 0.843, 0.6769, 0.6867], ["Dy", 0.1679, 0.9585, 0.8834], ["O", 0.0326, 0.4561, 0.8593], ["O", 0.9844, 0.9074, 0.8849], ["O", 0.4365, 0.5106, 0.9131], ["O", 0.6711, 0.7909, 0.7845], ["O", 0.8037, 0.2074, 0.8655], ["O", 0.3288, 0.3056, 0.8974], ["Dy", 0.7275, 0.8184, 0.663], ["O", 0.4237, 0.9497, 0.5561], ["O", 0.0028, 0.8088, 0.7479], ["O", 0.8709, 0.8583, 0.4738], ["O", 0.0019, 0.6773, 0.8936], ["O", 0.3102, 0.5084, 0.6957], ["O", 0.3628, 0.3861, 0.9748], ["O", 0.1273, 0.8565, 0.675], ["O", 0.8873, 0.3642, 0.563], ["Dy", 0.7601, 0.4542, 0.5206], ["O", 0.1755, 0.136, 0.5659], ["O", 0.789, 0.8833, 0.7239], ["O", 0.8571, 0.8508, 0.9761], ["O", 0.6342, 0.8264, 0.6028], ["Dy", 0.9639, 0.751, 0.5209], ["O", 0.6425, 0.0895, 0.4714], ["O", 0.0021, 0.7649, 0.8231], ["Si", 0.9445, 0.7814, 0.8702], ["O", 0.6877, 0.2187, 0.6432], ["O", 0.3504, 0.8885, 0.6668], ["O", 0.2058, 0.0657, 0.654], ["O", 0.4424, 0.9093, 0.8798], ["O", 0.8505, 0.1119, 0.6868], ["O", 0.5801, 0.1392, 0.8926], ["O", 0.4377, 0.4717, 0.5081], ["Si", 0.0591, 0.8555, 0.7901], ["Dy", 0.5547, 0.0152, 0.6032], ["O", 0.6322, 0.3376, 0.492], ["Dy", 0.5318, 0.6661, 0.764], ["O", 0.2626, 0.3063, 0.6717], ["O", 0.0724, 0.1287, 0.8637], ["O", 0.5032, 0.5254, 0.6299], ["O", 0.6318, 0.3874, 0.5734], ["O", 0.2751, 0.0474, 0.8357], ["Dy", 0.7799, 0.2835, 0.9282], ["Dy", 0.7352, 0.7645, 0.9357], ["O", 0.2888, 0.3497, 0.7509], ["O", 0.8976, 0.8731, 0.6472], ["O", 0.062, 0.606, 0.9755], ["O", 0.9205, 0.5009, 0.7726], ["Dy", 0.6504, 0.1768, 0.8271], ["O", 0.5413, 0.782, 0.6907], ["O", 0.4951, 0.4921, 0.7759], ["Dy", 0.0951, 0.4121, 0.7723], ["Dy", 0.6287, 0.5217, 0.9181], ["Dy", 0.129, 0.1437, 0.798], ["O", 0.1694, 0.3807, 0.5938], ["O", 0.4156, 0.7226, 0.5485], ["O", 0.4113, 0.7911, 0.9477]]}, "definitions": "The barrier for holes is the channel's valence edge less the insulator's, and that for electrons is the insulator's conduction edge less the channel's. By our own rule, the glass's valence edge passes over one filled level for every 20 anions, which in oxides usually puts it 0.2 to 0.7 eV under the highest, and with nitrogen can put it further. Its conduction edge passes over up to as many empty levels that are spread over fewer than ten atoms.", "run_times": ["r²SCAN and HSE06 on the channel's crystal in our DFT code (8 atoms): 28 s on 16 vCPUs (AMD EPYC).", "melt, quench and vibrations of the glass with PET-MAD, 6 runs (104 atoms): 2,718 to 3,386 s each on 4 vCPUs (AMD EPYC).", "r²SCAN relaxation of the glass in our DFT code, 6 runs (104 atoms): 102 to 587 s each on 16 vCPUs (AMD EPYC, Intel Xeon).", "levels of the glass in our DFT code, once with HSE06 and twice with dielectric-dependent PBE0, 6 runs (104 atoms): 257 to 673 s each on 16 vCPUs (AMD EPYC, Intel Xeon).", "melt and quench of the insulator on the channel with PET-MAD, 10 runs (243 atoms): 909 to 1,371 s each on 16 vCPUs (AMD EPYC, Intel Xeon).", "r²SCAN relaxation of the stack in our DFT code, 10 runs (243 atoms): 251 to 944 s each on 16 vCPUs (AMD EPYC, Intel Xeon)."]}